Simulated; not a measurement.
{"material": "Al on InAs(001)", "family": "semiconductors under one contact", "design": {"semiconductor": "InAs", "face": "(001)", "contact": "Al"}, "name": "Al on InAs(001)", "semiconductor": "InAs", "semiconductor_face": "(001)", "contact": "Al", "contact_structure": "fcc", "contact_space_group": "Fm-3m", "spin": "none, so any magnetic order is left out", "terminating_element": null, "segregated_element": null, "method": "Periodic cells of alternating semiconductor and contact, each with two interfaces and its own orientation of the contact, which takes the strain. The learned potential PET-MAD chose each cell's endings and arrangement. Our DFT code then relaxed all but the semiconductor's middle in r²SCAN (PAW, 480 eV). A barrier joins r²SCAN's Fermi level to the bulk's HSE06 band edges through the electrostatic potential in that middle, with spin–orbit coupling in the valence edge. It and the interface energy are means of the cell's two interfaces. The interface energy is against the bulk semiconductor and the strained contact, whose strain energy is the learned potential's, at the chemical potentials given, which are in the middle of any range that is left free, and against the pure element for any added atoms. That with no reservoir has each cell at the potentials that favour it least, of those that the two crystals allow. A relaxation has settled once its forces are under 0.12 eV/Å and the next step promises under 0.03 eV, or once they are under 0.35 eV/Å and two steps have gained under 0.03 eV.", "check_against_measurements": {"summary": "The calculated electron barriers were compared with 84 published values, for cleanly laid metals and a few silicides on 16 semiconductors, and their difference between two semiconductors under one contact was 0.42 eV off (root mean square), or 0.38 eV without two partly finished cases. Diamond, SiC, GaN and ZnO were then set aside, as their barriers had been 0.6 to 1.2 eV off in separate checks of changing the contact, and on the other eleven it was 0.30 eV off, against 0.58 eV for predicting none, with barriers that were 0.16 eV too low on average, and nearly 0.4 eV on ZnS, ZnTe and CdTe. The difference between two contacts on one III–V crystal was worse than predicting none, and so was that between two nitrides or other such compounds on Si or Ge. On Ge, counting a later comparison, six of the seven contacts that were calculated under 0.35 eV measure 0.49 to 0.60. The ordered alloys, InAs, GaSb, AlSb, AlP, BP, BAs, BeTe, CdSe, the polar faces of CdS, compound contacts on any of these but Si and Ge, hole barriers, interface energies and the effect of changing the face are unchecked.", "properties": {"electron barrier": {"bar": "missed, with an error in a change of 0.42 eV, against a bar of 0.40 and 1.50 for predicting no change, once two partly finished cases are counted", "least_change_taken_as_resolved": "0.45 eV"}}, "failed": {"a barrier's change between two contacts on one III–V crystal": "an error in a change of 0.22 eV, against a bar of 0.40 and 0.17 for predicting no change", "a barrier's change between two nitrides or other such compounds on Si or Ge": "an error in a change of 0.36 eV, against a bar of 0.40 and 0.26 for predicting no change"}}, "notes": ["arsenic's chemical potential is against its layers as r²SCAN relaxed them, which lie much further apart than in grey arsenic", "every interface is clean and at 0 K; the search lets the outer 3 to 4 Å of each crystal mix, which for a reactive metal can take up most or all of the contact, as that may be only 11 Å thick", "the search is short and can miss the lowest arrangement, and the barriers have no image lowering or band bending", "the k-mesh is shifted to leave out the zone's centre, so states at a band's very edge aren't sampled; a negative barrier means that the Fermi level lies in the band, and its size is rough", "VASP supplied the band edges' small steps from the k-mesh to the true extrema, and the spin–orbit shift"], "caution": "Some of these results are doubtful; see the notes after them.", "electron_barrier_eV": -0.47, "hole_barrier_eV": 0.72, "hse06_band_gap_eV": 0.25, "interface_energy_J_per_m2": 0.75, "interface_energy_with_no_reservoir_J_per_m2": 1.0, "values_are": "means over the cells", "cells_without_a_result": 0, "barrier_standard_error_eV": 0.11, "barrier_standard_error_is": "from these cells' scatter", "chemical_potentials_against_the_elements_eV": {"In": -0.39, "As": -0.39, "Al": 0.0}, "cells": [{"contact_face": "(100)", "contact_strains_percent": [-3.2, -3.2], "area_angstrom2": 37.3, "formula": "Al31As18In14", "electron_barrier_eV": -0.36, "hole_barrier_eV": 0.61, "interface_energy_J_per_m2": 0.7, "k_mesh": [4, 4, 1], "largest_force_eV_per_angstrom": 0.053, "relaxation_settled": true, "thickest_mixed_layer_angstrom": 1.2, "contact_atoms": 31, "contact_atoms_over_3.6_angstrom_from_the_semiconductors": 20, "structure_from_the_learned_potential": {"lattice_angstrom": [[4.319, 4.319, 0.0], [-4.319, 4.319, 0.0], [0.509, 1.967, 38.517]], "species": ["Al", "Al", "Al", "Al", "Al", "Al", "Al", "As", "Al", "Al", "As", "As", "In", "In", "As", "As", "In", "In", "As", "As", "In", "In", "As", "As", "In", "In", "As", "As", "In", "In", "As", "As", "In", "In", "As", "As", "In", "In", "As", "As", "Al", "Al", "As", "Al", "Al", "Al", "Al", "Al", "Al", "Al", "Al", "Al", "Al", "Al", "Al", "Al", "Al", "Al", "Al", "Al", "Al", "Al", "Al"], "cartesian_positions_angstrom": [[-0.102, 5.818, -14.967], [1.642, 2.357, -14.92], [-0.996, 3.261, -14.857], [2.543, 4.944, -14.857], [-3.523, 4.08, -14.655], [0.82, 4.171, -12.944], [-0.055, 1.651, -12.836], [0.07, 6.578, -12.516], [-2.148, 6.5, -11.343], [-2.085, 2.177, -11.246], [-2.136, 4.352, -9.982], [2.134, 4.309, -9.955], [-4.305, 4.308, -8.419], [-0.011, 4.318, -8.376], [-0.004, 2.144, -6.888], [0.005, 6.482, -6.88], [-2.16, 2.16, -5.344], [2.16, 2.16, -5.344], [-2.16, 4.319, -3.818], [2.16, 4.319, -3.818], [4.319, 4.319, -2.29], [0.0, 4.319, -2.29], [0.0, 2.16, -0.764], [0.0, 6.478, -0.764], [-2.16, 2.16, 0.764], [2.16, 2.16, 0.764], [-2.16, 4.319, 2.29], [2.16, 4.319, 2.29], [4.319, 4.319, 3.818], [0.0, 4.319, 3.818], [0.0, 2.16, 5.344], [0.0, 6.478, 5.344], [2.16, 6.461, 6.858], [-2.162, 6.505, 6.858], [-2.16, 4.323, 8.361], [2.16, 4.323, 8.433], [-0.044, 4.331, 9.904], [-4.276, 4.326, 9.905], [-0.004, 2.169, 11.455], [-0.001, 6.488, 11.489], [2.143, 2.41, 12.764], [2.172, 6.249, 12.768], [-2.168, 4.328, 13.772], [2.151, 4.325, 14.725], [-0.325, 5.176, 15.375], [0.307, 7.792, 15.371], [1.264, 1.856, 15.432], [-1.297, 2.48, 15.44], [-2.17, 4.332, 17.436], [1.318, 6.082, 17.435], [0.42, 3.522, 17.436], [-0.444, 0.817, 17.424], [-1.347, 6.902, 17.409], [0.421, 7.784, 19.517], [-0.445, 5.204, 19.501], [-1.296, 2.618, 19.504], [2.156, 4.333, 19.495], [1.273, 1.728, 19.51], [-1.334, 6.916, 21.564], [-2.167, 4.321, 21.594], [1.288, 6.038, 21.554], [0.426, 3.473, 21.591], [-0.413, 0.914, 21.629]]}, "structure_relaxed_in_r2scan": {"lattice_angstrom": [[4.319, 4.319, 0.0], [-4.319, 4.319, 0.0], [0.551, 1.942, 38.689]], "species": ["Al", "Al", "Al", "Al", "Al", "Al", "Al", "As", "Al", "Al", "As", "As", "In", "In", "As", "As", "In", "In", "As", "As", "In", "In", "As", "As", "In", "In", "As", "As", "In", "In", "As", "As", "In", "In", "As", "As", "In", "In", "As", "As", "Al", "Al", "As", "Al", "Al", "Al", "Al", "Al", "Al", "Al", "Al", "Al", "Al", "Al", "Al", "Al", "Al", "Al", "Al", "Al", "Al", "Al", "Al"], "cartesian_positions_angstrom": [[-0.126, 5.854, -14.881], [1.619, 2.361, -14.881], [-0.974, 3.276, -14.871], [2.509, 4.973, -14.896], [-3.526, 4.082, -14.665], [0.842, 4.137, -12.924], [-0.079, 1.625, -12.83], [0.083, 6.511, -12.403], [-2.138, 6.486, -11.304], [-2.069, 2.185, -11.205], [-2.14, 4.351, -9.941], [2.159, 4.308, -9.928], [-4.297, 4.308, -8.395], [0.002, 4.326, -8.377], [-0.003, 2.154, -6.87], [0.004, 6.481, -6.861], [-2.16, 2.16, -5.344], [2.16, 2.16, -5.344], [-2.16, 4.319, -3.818], [2.16, 4.319, -3.818], [4.319, 4.319, -2.29], [0.0, 4.319, -2.29], [0.0, 2.16, -0.764], [0.0, 6.478, -0.764], [-2.16, 2.16, 0.764], [2.16, 2.16, 0.764], [-2.16, 4.319, 2.29], [2.16, 4.319, 2.29], [4.319, 4.319, 3.818], [0.0, 4.319, 3.818], [0.0, 2.16, 5.344], [0.0, 6.478, 5.344], [2.16, 6.455, 6.861], [-2.161, 6.509, 6.861], [-2.165, 4.324, 8.331], [2.148, 4.323, 8.418], [-0.061, 4.332, 9.902], [-4.279, 4.314, 9.887], [-0.017, 2.157, 11.421], [-0.015, 6.492, 11.457], [2.125, 2.456, 12.695], [2.166, 6.214, 12.709], [-2.188, 4.345, 13.69], [2.142, 4.314, 14.629], [-0.346, 5.144, 15.35], [0.298, 7.824, 15.321], [1.283, 1.866, 15.405], [-1.352, 2.455, 15.387], [-2.174, 4.32, 17.48], [1.312, 6.065, 17.447], [0.419, 3.487, 17.492], [-0.436, 0.833, 17.477], [-1.328, 6.915, 17.439], [0.432, 7.771, 19.555], [-0.444, 5.194, 19.564], [-1.296, 2.604, 19.567], [2.168, 4.325, 19.609], [1.283, 1.733, 19.581], [-1.315, 6.89, 21.641], [-2.158, 4.312, 21.648], [1.321, 6.046, 21.64], [0.433, 3.475, 21.668], [-0.41, 0.854, 21.704]]}}, {"contact_face": "(100)", "contact_strains_percent": [2.0, 2.0], "area_angstrom2": 74.6, "formula": "Al59As32In28", "electron_barrier_eV": -0.59, "hole_barrier_eV": 0.84, "interface_energy_J_per_m2": 0.8, "k_mesh": [4, 4, 1], "largest_force_eV_per_angstrom": 0.088, "relaxation_settled": true, "thickest_mixed_layer_angstrom": 0.0, "contact_atoms": 59, "contact_atoms_over_3.6_angstrom_from_the_semiconductors": 41, "structure_from_the_learned_potential": {"lattice_angstrom": [[8.638, 0.0, 0.0], [0.0, 8.638, 0.0], [-2.911, 0.77, 36.532]], "species": ["Al", "Al", "Al", "Al", "Al", "Al", "Al", "Al", "Al", "Al", "Al", "Al", "Al", "Al", "Al", "Al", "Al", "As", "As", "As", "As", "In", "In", "In", "In", "As", "As", "As", "As", "In", "In", "In", "In", "As", "As", "As", "As", "In", "In", "In", "In", "As", "As", "As", "As", "In", "In", "In", "In", "As", "As", "As", "As", "In", "In", "In", "In", "As", "As", "As", "As", "In", "In", "In", "In", "As", "As", "As", "As", "In", "In", "In", "In", "As", "As", "As", "As", "Al", "Al", "Al", "Al", "Al", "Al", "Al", "Al", "Al", "Al", "Al", "Al", "Al", "Al", "Al", "Al", "Al", "Al", "Al", "Al", "Al", "Al", "Al", "Al", "Al", "Al", "Al", "Al", "Al", "Al", "Al", "Al", "Al", "Al", "Al", "Al", "Al", "Al", "Al", "Al", "Al", "Al"], "cartesian_positions_angstrom": [[7.885, 6.468, -13.79], [5.138, 6.468, -13.78], [2.2, 6.466, -13.723], [2.197, 3.597, -13.672], [2.197, 0.697, -13.67], [5.11, 0.696, -13.614], [7.922, 3.604, -13.608], [5.108, 3.606, -13.617], [7.925, 0.697, -13.61], [0.677, 7.795, -11.823], [0.678, 5.132, -11.82], [3.718, 7.813, -11.803], [3.708, 5.135, -11.807], [3.604, 2.154, -11.684], [0.804, 2.145, -11.653], [6.522, 2.149, -11.56], [6.524, 6.468, -11.436], [6.482, 8.627, -10.11], [6.488, 4.31, -10.11], [2.154, 0.299, -10.068], [2.172, 3.986, -10.069], [4.374, 8.637, -8.414], [8.584, 8.626, -8.41], [8.595, 4.312, -8.413], [4.38, 4.321, -8.414], [4.312, 6.478, -6.907], [4.324, 2.158, -6.898], [0.009, 6.469, -6.902], [-0.003, 2.151, -6.895], [6.478, 2.16, -5.344], [6.478, 6.478, -5.344], [2.16, 2.16, -5.344], [2.16, 6.478, -5.344], [6.478, 4.319, -3.818], [6.478, 0.0, -3.818], [2.16, 4.319, -3.818], [2.16, 0.0, -3.818], [0.0, 0.0, -2.29], [0.0, 4.319, -2.29], [4.319, 0.0, -2.29], [4.319, 4.319, -2.29], [0.0, 2.16, -0.764], [0.0, 6.478, -0.764], [4.319, 2.16, -0.764], [4.319, 6.478, -0.764], [2.16, 6.478, 0.764], [2.16, 2.16, 0.764], [6.478, 6.478, 0.764], [6.478, 2.16, 0.764], [2.16, 0.0, 2.29], [2.16, 4.319, 2.29], [6.478, 0.0, 2.29], [6.478, 4.319, 2.29], [4.319, 4.319, 3.818], [4.319, 0.0, 3.818], [0.0, 4.319, 3.818], [0.0, 0.0, 3.818], [4.319, 6.478, 5.344], [4.319, 2.16, 5.344], [0.0, 6.478, 5.344], [0.0, 2.16, 5.344], [6.478, 2.162, 6.85], [6.478, 6.483, 6.851], [2.159, 2.155, 6.852], [2.159, 6.49, 6.852], [6.476, 4.321, 8.392], [2.158, 4.322, 8.385], [6.479, 0.005, 8.42], [2.16, 8.642, 8.437], [8.64, 4.336, 9.891], [4.311, 4.333, 9.894], [4.326, 0.014, 9.933], [8.633, 0.011, 9.933], [8.589, 2.191, 11.605], [4.354, 6.474, 11.607], [4.356, 2.191, 11.61], [8.588, 6.471, 11.608], [2.153, 5.764, 12.71], [2.152, 2.92, 12.711], [6.47, 5.748, 12.979], [6.475, 2.935, 12.982], [3.499, 0.032, 13.132], [0.815, 0.037, 13.132], [7.891, 7.236, 14.919], [5.062, 7.234, 14.924], [5.062, 1.474, 14.932], [7.892, 1.48, 14.932], [2.161, 4.35, 15.006], [7.966, 4.354, 14.986], [4.995, 4.353, 14.997], [2.157, 7.158, 15.076], [2.157, 1.536, 15.079], [0.702, 2.916, 16.963], [0.702, 0.035, 16.96], [0.7, 5.797, 16.97], [6.482, 2.928, 16.951], [6.482, 0.037, 16.881], [6.484, 5.79, 16.955], [3.62, 2.913, 16.966], [3.618, 0.038, 16.965], [3.62, 5.796, 16.974], [7.913, 1.485, 18.927], [7.911, 7.241, 18.919], [7.908, 4.343, 18.942], [5.061, 1.484, 18.916], [5.052, 7.241, 18.926], [5.065, 4.342, 18.931], [2.154, 1.482, 18.914], [2.161, 7.243, 18.926], [2.154, 4.342, 18.903], [6.481, 0.056, 20.884], [6.481, 5.783, 20.888], [6.466, 2.917, 20.96], [3.603, 0.072, 20.864], [3.603, 5.767, 20.859], [3.603, 2.916, 20.879], [0.727, 0.055, 20.88], [0.727, 5.781, 20.874], [0.74, 2.915, 20.947]]}, "structure_relaxed_in_r2scan": {"lattice_angstrom": [[8.638, 0.0, 0.0], [0.0, 8.638, 0.0], [-2.86, 0.71, 36.432]], "species": ["Al", "Al", "Al", "Al", "Al", "Al", "Al", "Al", "Al", "Al", "Al", "Al", "Al", "Al", "Al", "Al", "Al", "As", "As", "As", "As", "In", "In", "In", "In", "As", "As", "As", "As", "In", "In", "In", "In", "As", "As", "As", "As", "In", "In", "In", "In", "As", "As", "As", "As", "In", "In", "In", "In", "As", "As", "As", "As", "In", "In", "In", "In", "As", "As", "As", "As", "In", "In", "In", "In", "As", "As", "As", "As", "In", "In", "In", "In", "As", "As", "As", "As", "Al", "Al", "Al", "Al", "Al", "Al", "Al", "Al", "Al", "Al", "Al", "Al", "Al", "Al", "Al", "Al", "Al", "Al", "Al", "Al", "Al", "Al", "Al", "Al", "Al", "Al", "Al", "Al", "Al", "Al", "Al", "Al", "Al", "Al", "Al", "Al", "Al", "Al", "Al", "Al", "Al", "Al"], "cartesian_positions_angstrom": [[7.845, 6.494, -13.727], [5.118, 6.502, -13.755], [2.199, 6.496, -13.741], [2.187, 3.633, -13.695], [2.186, 0.72, -13.688], [5.096, 0.7, -13.605], [7.889, 3.64, -13.591], [5.101, 3.64, -13.614], [7.892, 0.707, -13.591], [0.739, 7.828, -11.865], [0.734, 5.133, -11.865], [3.663, 7.821, -11.848], [3.657, 5.128, -11.845], [3.591, 2.164, -11.72], [0.799, 2.163, -11.709], [6.497, 2.143, -11.568], [6.464, 6.437, -11.392], [6.503, 8.63, -10.084], [6.509, 4.274, -10.063], [2.174, 0.305, -10.051], [2.183, 3.967, -10.06], [4.386, 8.617, -8.426], [8.606, 8.619, -8.422], [8.621, 4.296, -8.418], [4.388, 4.303, -8.422], [4.311, 6.464, -6.88], [4.322, 2.143, -6.875], [0.013, 6.463, -6.88], [0.001, 2.14, -6.869], [6.478, 2.16, -5.344], [6.478, 6.478, -5.344], [2.16, 2.16, -5.344], [2.16, 6.478, -5.344], [6.478, 4.319, -3.818], [6.478, 0.0, -3.818], [2.16, 4.319, -3.818], [2.16, 0.0, -3.818], [0.0, 0.0, -2.29], [0.0, 4.319, -2.29], [4.319, 0.0, -2.29], [4.319, 4.319, -2.29], [0.0, 2.16, -0.764], [0.0, 6.478, -0.764], [4.319, 2.16, -0.764], [4.319, 6.478, -0.764], [2.16, 6.478, 0.764], [2.16, 2.16, 0.764], [6.478, 6.478, 0.764], [6.478, 2.16, 0.764], [2.16, 0.0, 2.29], [2.16, 4.319, 2.29], [6.478, 0.0, 2.29], [6.478, 4.319, 2.29], [4.319, 4.319, 3.818], [4.319, 0.0, 3.818], [0.0, 4.319, 3.818], [0.0, 0.0, 3.818], [4.319, 6.478, 5.344], [4.319, 2.16, 5.344], [0.0, 6.478, 5.344], [0.0, 2.16, 5.344], [6.478, 2.169, 6.878], [6.477, 6.497, 6.878], [2.159, 2.161, 6.879], [2.159, 6.504, 6.878], [6.47, 4.337, 8.381], [2.152, 4.336, 8.373], [6.471, 0.017, 8.424], [2.151, 8.654, 8.435], [8.635, 4.352, 9.916], [4.304, 4.345, 9.915], [4.316, 0.031, 9.978], [8.622, 0.034, 9.982], [8.556, 2.241, 11.598], [4.37, 6.473, 11.608], [4.346, 2.227, 11.609], [8.582, 6.486, 11.616], [2.169, 5.776, 12.723], [2.126, 2.93, 12.717], [6.469, 5.746, 13.022], [6.456, 2.962, 13.02], [3.489, 0.018, 13.216], [0.811, 0.01, 13.204], [7.893, 7.201, 15.02], [5.045, 7.196, 15.02], [5.051, 1.487, 15.004], [7.897, 1.47, 14.996], [2.166, 4.345, 15.037], [7.945, 4.357, 15.034], [4.982, 4.347, 15.024], [2.153, 7.129, 15.119], [2.151, 1.566, 15.104], [0.711, 2.918, 16.978], [0.715, 0.019, 16.957], [0.714, 5.773, 16.98], [6.482, 2.914, 16.974], [6.48, 0.028, 16.894], [6.481, 5.775, 16.982], [3.617, 2.917, 16.953], [3.613, 0.032, 16.946], [3.61, 5.76, 16.974], [7.915, 1.473, 18.878], [7.916, 7.218, 18.868], [7.917, 4.327, 18.906], [5.069, 1.472, 18.872], [5.053, 7.229, 18.875], [5.054, 4.328, 18.896], [2.163, 1.475, 18.885], [2.18, 7.213, 18.89], [2.167, 4.328, 18.875], [6.485, 0.019, 20.848], [6.483, 5.784, 20.877], [6.467, 2.893, 20.935], [3.621, 0.035, 20.826], [3.624, 5.76, 20.821], [3.62, 2.9, 20.866], [0.755, 0.034, 20.839], [0.758, 5.768, 20.841], [0.782, 2.89, 20.907]]}}], "notes_on_the_results": {"notes": ["in cells 1 and 2 the two interfaces together are rich in the semiconductor's anions, as the search could choose among a face's endings and add atoms; a real contact with fewer to draw on could have another barrier", "at electron barriers under 0.11 eV the Fermi level is inside r²SCAN's own conduction band, whose electrons may hold the barrier up", "the search could add or remove atoms at the chemical potentials given, as if from a reservoir, and the interface energy includes what that gained; had the two crystals been their only source, with pure elements left over, the same cells would give 1.00 J/m², or less if those elements reacted in turn"]}, "run_times": ["structure search with the learned potential PET-MAD, 2 runs (63 to 119 atoms): 362 to 640 s each on 16 vCPUs (AMD EPYC, Intel Xeon).", "r²SCAN relaxation in our DFT code, 2 runs (63 to 119 atoms): 65 to 90 s each on 16 vCPUs (Intel Xeon).", "r²SCAN single point in our DFT code (63 atoms): 171 s on 16 vCPUs (Intel Xeon).", "r²SCAN single point in our DFT code (119 atoms): 154 s on 16 vCPUs (Intel Xeon)."]}